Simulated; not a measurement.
{"property": "capture of carriers at a defect's level", "host": "α-quartz SiO₂", "formula": "SiO2", "space_group": "P3_221", "defect": "Ir on a site of Si", "symbol": "Ir_Si", "level": "(-1/-2)", "series": ["Capture at the levels of Ir_Si in α-quartz SiO₂", "Capture at the (-1/-2) level of Ir_Si in α-quartz SiO₂, alone and with a neighbouring defect", "Capture at the (-1/-2) level of defects on a site of Si in α-quartz SiO₂", "Capture at the (-1/-2) level of Ir on a cation's site, in several hosts"], "method": "Every value is calculated by DFT, and not measured, in our plane-wave PAW DFT code. Each is under its method's name: the screened hybrid HSE06; DD-r²SCAN, which is r²SCAN with a share of 1/ε∞ = 0.417 of unscreened exact exchange; the middle-range hybrid HISS; or plain r²SCAN, whose gap is too narrow. The cell has 144 sites, on r²SCAN's lattice, with one mean-value k-point and smooth cutoffs centred on 510 eV (HSE06 and HISS) and 570 eV (DD-r²SCAN and r²SCAN). Each charge's start came from a search of many sites, shapes and spins in r²SCAN and HSE06. HSE06 relaxed those starts. To find two states that a downhill path joins, one charge's structure is then given the other charge and relaxed. Each method relaxed both states at those spins, and followed each along the line through the minima, with closed shells kept unpolarised. Lower electronic states were searched for at both minima's structures, and not at the other points. The points take a looser SCF tolerance than the default, which moved a test's energy by under 0.2 meV. Where the carrier leaves its orbital on the defect, the difference of the two curves is extended as a straight line. Levels have Kumagai and Oba's correction (Phys. Rev. B 89, 195205), and count from that method's own band edges. The ions beyond the cell are added, as a second vibration that a point charge displaces, to the relaxation energies, Huang–Rhys factors, light, barriers and cross-sections. Cross-sections follow Alkauskas, Yan and Van de Walle (Phys. Rev. B 90, 075202), on each method's anharmonic curves. All take HSE06's electron–phonon coupling with the bands within 26 meV of the edge, uncorrected for the cell's charge, and a point charge's Sommerfeld factor at HSE06's harmonic mean mass. That analysis is by our own code. There is no spin–orbit coupling, dispersion term, vibrational entropy or narrowing of the gap by vibrations.", "lab_check": {"result": "This kind missed most of the marks that were set before it was compared with measurements. Only its levels passed. The figures are HSE06's, mostly for Si, Ge and GaN, and no gate oxide or silicon nitride was checked.", "levels": "Passed in HSE06 and DD-r²SCAN, and missed in the other two. 55 of 57 were found, and missed by 0.13 eV on average (10% of the gap), and by up to 0.67. DD-r²SCAN's missed by 0.13, HISS's by 0.18 and r²SCAN's by 0.28. Differences within a host missed by 0.14 eV, which is 90% of their mean size, though those over 0.2 eV had the right sign in 93% of pairs. The only three in oxides (Ga₂O₃ and ZnO) were all about 0.4 eV too shallow (34 to 71% of their depth). HSE06's gaps of GaN and AlN are 8% too narrow, and the other hybrids' 5 to 16% too wide. Oxides' gaps may be further off.", "relaxation_energies": "Missed. 20 were too large by 0.17 eV on average (53% of the measured mean), as an offset and not a factor, and the other hybrids' were larger still. In GaN about 0.07 eV of that comes from how the measured ones are defined. Changes within a host were good to 28%, and those over 0.1 eV had the right sign in 96% of pairs. Ten phonon energies were 37% too low, largely as they leave out the ions beyond the cell.", "light": "Missed. All 16 energies were too low, by 0.45 eV on average (17%; DD-r²SCAN's missed by 12% and HISS's by 11%) and by up to 1.3 in ZnO, though changes over 0.2 eV within a host all had the right sign. Ten widths in GaN were within 11% on average, but their order was unreliable.", "cross_sections": "Missed badly. 30 of 44 got a value. The 16 that release under three times their relaxation energy were off by a median factor of 10, and by up to 10⁵. The other 14 were off by a median factor of about 6,000, and by up to 10¹⁰ or more, nearly all too low, as were all 7 at attractive centres.", "barriers": "Missed. The cross-sections' own had a value for only 11, which missed by 0.02 eV on average, or as much as their size. Of the 16 classical barriers on the curves, 8 were under 0.1 eV, and the rest were 0.12 to 2.3 eV. So a high barrier or a small cross-section here doesn't show that the real capture is slow."}, "known_error": "A random sample, of 69 levels of 25 defects, was repeated in HSE06 in a cell about twice as large, at one k-point. In gaps over 2 eV the levels moved by 0.3% of the gap on average, the relaxation energies by 1.5% of their mean and the barriers by 5% of theirs. In narrower gaps those were 1.3%, 7% and 27%, the last mostly in a few cases. Cross-sections typically moved under twofold, but at worst by over 10⁵ (in Ge). By the later, fuller set of those repeats, about one in nine distances between the minima, and one in seven Huang–Rhys factors, moved by 10% or more. Searching 26 crossings in all coordinates changed their barriers by about 20% of their mean, and lowered 5 by over 0.1 eV. In a small cell, VASP's HSE06 repeated 172 sums of the two relaxation energies to 0.3% of their mean in the wider gaps, and to 0.5% in the narrower. In one more it ended in another electronic state, and was 55% higher. A barrier that rests on an extended curve is rough. Searching 47 defects again, with three times the random moves, found a state that was over 0.1 eV lower at 5 of their 154 stable charges (3%), all in oxides.", "definitions": "Q is the mass-weighted distance along the straight line from the higher charge's minimum (x = 0) to the lower's (x = 1). A charge's relaxation energy is its energy at the other's structure above its own minimum. Its phonon energy is from the cell's curvature along Q about that minimum, and its Huang–Rhys factor counts the phonons in its relaxation. A barrier on the curves is the least classical energy at which the two states meet, with the carrier at its band's edge. Tunnelling or a crossing off the line can make a real activation energy far lower, and a repulsive centre's field adds to it. Marcus's is (released − λ)²/4λ, for the mean relaxation energy λ, where the two are within twofold. A capture is inverted if it releases more than the final charge's relaxation energy. Light's energies are vertical ones, between the level and that band's edge. They're given where they lie in the gap and both charges keep the carrier on the defect, and don't show that it glows. A width is at half height, for a Gaussian. It takes one vibration along the line for all those in the cell, and so is narrower than they would give wherever soft and stiff ones both take part. A cross-section is for direct capture by many phonons alone, into one final structure, and is the coefficient over √(3kT/m), with the density-of-states mass. It leaves out capture through excited or hydrogen-like states, other vibrations, Auger capture and light, so a real one can be far larger. The carrier is taken to be in its band, though many oxides trap holes by themselves. A host's atom between the sites, with an empty site beside it, has sometimes just swung aside by about 1 Å, with its bonds whole. A small v is a vacancy.", "notes_with_values_in_HSE06_unless_they_name_another_method": ["Some of these results are doubtful; see the notes after them."], "band_gap_eV": {"HSE06": 7.82, "DD-r²SCAN": 10.58, "HISS": 8.97, "r²SCAN": 6.61}, "level_above_valence_band_eV": {"HSE06": 6.45, "DD-r²SCAN": 8.21, "HISS": 7.19, "r²SCAN": 5.64}, "distance_between_the_minima_u½Å": {"HSE06": 3.35, "DD-r²SCAN": 3.22, "HISS": 3.24, "r²SCAN": 3.41}, "longest_move_of_an_atom_Å": {"HSE06": 0.43, "DD-r²SCAN": 0.38, "HISS": 0.39, "r²SCAN": 0.45}, "part_of_each_relaxation_energy_from_ions_beyond_the_cell_eV": 0.33, "states": [{"charge": -1, "net_spin_μB": 2, "structure_in_HSE06": "One Ir lies on a 4-fold site of Si, with 4 O at 1.94 to 1.95 Å.", "relaxation_energy_eV": {"HSE06": 1.1, "DD-r²SCAN": 1.18, "HISS": 1.16, "r²SCAN": 1.06}, "phonon_energy_meV": {"HSE06": 25, "DD-r²SCAN": 26, "HISS": 26, "r²SCAN": 24}, "Huang_Rhys_factor": {"HSE06": 34.0, "DD-r²SCAN": 35.0, "HISS": 34.0, "r²SCAN": 33.0}}, {"charge": -2, "net_spin_μB": 1, "structure_in_HSE06": "One O lies between the sites, with 1 Si at 1.57 Å and 1 Ir at 2.05 Å. One Ir lies on a 4-fold site of Si, with 4 O at 1.98 to 2.05 Å. A 2-fold site of O is empty, 1.20 Å from the O and 1.57 Å from the Ir. Those two atoms are 2.05 Å apart.", "relaxation_energy_eV": {"HSE06": 1.2, "DD-r²SCAN": 1.25, "HISS": 1.24, "r²SCAN": 1.16}, "phonon_energy_meV": {"HSE06": 27, "DD-r²SCAN": 28, "HISS": 28, "r²SCAN": 26}, "Huang_Rhys_factor": {"HSE06": 35.0, "DD-r²SCAN": 35.0, "HISS": 35.0, "r²SCAN": 35.0}}], "electron_capture": {"reaction": "Ir_Si(-1) + e⁻ → Ir_Si(-2)", "centre": "repulsive", "energy_released_eV": {"HSE06": 1.37, "DD-r²SCAN": 2.37, "HISS": 1.78, "r²SCAN": 0.97}, "barrier_rests_on_an_extended_curve_in": "HSE06, DD-r²SCAN and HISS", "barrier_on_the_curves_eV": {"HSE06": 0.01, "HISS": 0.06, "r²SCAN": 0.01}, "Marcus's_barrier_eV": {"HSE06": 0.01, "DD-r²SCAN": 0.27, "HISS": 0.07, "r²SCAN": 0.0}, "emitted_light_eV": {"HSE06": 0.17, "DD-r²SCAN": 1.12, "HISS": 0.55}, "its_width_at_0_K_eV": {"DD-r²SCAN": 0.6}, "absorbed_light_that_frees_the_carrier_eV": {"HSE06": 2.47, "DD-r²SCAN": 3.55, "HISS": 2.94, "r²SCAN": 2.03}, "doubts_on_the_cross_section": "A point charge overstates the repulsion of so heavy or weakly screened a carrier.", "direct_multiphonon_cross_section_at_300_K_cm²": {"HSE06": 1.5e-20, "DD-r²SCAN": 7.5e-23, "HISS": 3.8e-21, "r²SCAN": 1.3e-20}, "its_range_among_the_hybrids_in_decades": 2.3, "in_HSE06": {"coupling_eV_per_u½Å": 0.0054, "coupling_taken_at": "Ir_Si(-2)", "Sommerfeld_factor_at_300_K": 3.5e-05, "coefficient_at_300_K_cm³_per_s": 2.5e-13, "cross_section_cm²": {"150 K": 6.8e-22, "450 K": 6e-20}, "its_activation_energy_near_300_K_eV": 0.1}}, "hole_capture": {"reaction": "Ir_Si(-2) + h⁺ → Ir_Si(-1)", "centre": "attractive", "energy_released_eV": {"HSE06": 6.45, "DD-r²SCAN": 8.21, "HISS": 7.19, "r²SCAN": 5.64}, "barrier_rests_on_an_extended_curve_in": "DD-r²SCAN and HISS", "barrier_on_the_curves_eV": {"HSE06": "over 2.5", "DD-r²SCAN": "over 2.5", "HISS": "over 2.5", "r²SCAN": "over 2.5"}, "Marcus's_barrier_eV": {"HSE06": "over 2.5", "DD-r²SCAN": "over 2.5", "HISS": "over 2.5", "r²SCAN": "over 2.5"}, "emitted_light_eV": {"HSE06": 5.35, "DD-r²SCAN": 7.03, "HISS": 6.03, "r²SCAN": 4.58}, "its_width_at_0_K_eV": {"HSE06": 0.55, "DD-r²SCAN": 0.57, "HISS": 0.57, "r²SCAN": 0.55}, "absorbed_light_that_frees_the_carrier_eV": {"HSE06": 7.65, "DD-r²SCAN": 9.46, "HISS": 8.43}, "doubts_on_the_cross_section": "In HSE06 the capture releases over three times its relaxation energy, where one vibration gives far too little, and other routes usually take over. An attractive centre often captures much faster through its hydrogen-like states.", "direct_multiphonon_cross_section_at_300_K_cm²": {"HSE06": "under 1e-24", "DD-r²SCAN": "under 1e-24", "HISS": "under 1e-24", "r²SCAN": "under 1e-24"}, "in_HSE06": {"coupling_eV_per_u½Å": 0.0079, "coupling_taken_at": "Ir_Si(-1)", "Sommerfeld_factor_at_300_K": 130.0}}, "agreement_between_methods": {"the_level_lies": {"in the gap's upper half": "HSE06, DD-r²SCAN, HISS and r²SCAN"}, "the_lower_barrier_on_the_curves_is": {"the electron's": "HSE06, DD-r²SCAN, HISS and r²SCAN"}, "the_electron's_capture_is": {"inverted": "HSE06, DD-r²SCAN and HISS", "not inverted": "r²SCAN"}, "the_hole's_capture_is": {"inverted": "HSE06, DD-r²SCAN, HISS and r²SCAN"}, "range_of_λ_among_the_hybrids_as_percent_of_its_mean": 5}, "atoms_in_HSE06": {"orbital_that_takes_the_carrier": "By Löwdin's projections at x = 0.5 and one k-point, which can make like atoms differ, it has 74% on Ir1 (mostly d), 10% on O3 (mostly p) and 8% on O2 (mostly p), and 0% on the half of the atoms that is furthest from the defect.", "bonds_and_near_distances_that_change_most_Å_from_-1_to_-2": ["O3–Ir1 1.954 → 2.047", "O2–Ir1 1.944 → 2.036", "O1–Ir1 1.941 → 1.989", "O4–Ir1 1.954 → 1.981", "Si1–O6 1.620 → 1.644", "O3–Si1 1.596 → 1.573"], "columns": "atom | place at x = 0, in Å from the defect's middle | move to x = 1, in Å | moments at x = 0 and 1, in μB | Bader charges likewise", "nearest_atoms": ["Ir1 | 0.00 0.00 0.00 | -0.04 0.04 -0.02 | 1.43 0.80 | 1.46 1.00", "O1 | -0.36 -1.32 -1.38 | -0.13 -0.04 0.02 | 0.14 0.07 | -1.39 -1.45", "O2 | -0.92 -0.90 1.46 | 0.03 -0.13 0.04 | 0.13 0.02 | -1.40 -1.48", "O3 | 0.11 1.56 -1.18 | 0.19 -0.17 -0.34 | 0.11 0.00 | -1.39 -1.48", "O4 | 1.36 0.87 1.10 | -0.02 0.07 -0.02 | 0.11 0.08 | -1.38 -1.44", "Si1 | -1.23 2.03 -1.90 | 0.10 -0.10 -0.01 | 0.01 0.01 | 3.33 3.31", "O5 | -2.15 3.05 -1.03 | 0.17 -0.13 0.12 | 0.00 0.00 | -1.68 -1.69", "O6 | -0.77 2.77 -3.26 | -0.13 0.05 -0.01 | 0.00 0.00 | -1.68 -1.68", "O7 | -2.90 5.58 -0.72 | 0.03 -0.13 -0.09 | 0.00 0.00 | -1.68 -1.68"]}, "curves_in_HSE06": {"columns": "x | Q in u½Å | the cell's energy in eV above its own minimum, of Ir_Si(-1) | of Ir_Si(-2). Brackets mark a point that the curve leaves out, as one charge's electrons are changing their state there or before it, and a dash one that wasn't obtained.", "points": ["-1.74 | -5.84 | 2.600 | –", "-1.28 | -4.30 | 1.404 | –", "-0.84 | -2.83 | 0.603 | –", "-0.41 | -1.38 | 0.142 | (1.548)", "0.00 | 0.00 | 0.000 | 0.867", "0.25 | 0.84 | 0.052 | 0.502", "0.50 | 1.68 | 0.206 | 0.229", "0.75 | 2.51 | 0.453 | 0.059", "1.00 | 3.35 | 0.772 | 0.000", "1.39 | 4.65 | 1.450 | 0.152", "1.77 | 5.92 | 2.414 | 0.615", "2.14 | 7.18 | 3.702 | 1.413", "2.53 | 8.47 | 5.378 | 2.610"]}, "host_crystal": {"primitive_cell_Å": ["4.9192 0.0000 0.0000", "-2.4596 4.2602 0.0000", "0.0000 0.0000 5.4160"], "supercell_matrix": [[-2, 1, 0], [-2, -3, 0], [2, 1, 2]], "nearest_image_Å": 13, "means_over_directions_in_r²SCAN": {"optical_permittivity": 2.4, "static_permittivity": 4.5, "mean_longitudinal_optical_phonon_meV": 124}, "masses_of_one_band_and_valley_in_HSE06": {"electron": {"density_of_states": 0.49, "harmonic_mean": 0.49}, "hole": {"density_of_states": 4.2, "harmonic_mean": 3.0}}}, "notes_on_the_results": {"notes_with_values_in_HSE06_unless_they_name_another_method": ["A level that involves a strongly relaxed state can depend on the cell. "]}, "run_times": ["HSE06 relaxation and search for lower electronic states in our DFT code, 3 runs (144 atoms): 26 to 37 s each on one H200.", "HSE06 in our DFT code: both charges' relaxations, the points of both curves, and the searches for lower electronic states (144 atoms): 184 s on one H200.", "HSE06 relaxation of the perfect supercell, and band edges in the primitive cell, in our DFT code (144 atoms): 15 s on one H200.", "HSE06 electron–phonon couplings with the band edges in our DFT code (144 atoms): 142 s on one H200.", "DD-r²SCAN in our DFT code: both charges' relaxations, the points of both curves, and the searches for lower electronic states (144 atoms): 329 s on one H200.", "DD-r²SCAN relaxation of the perfect supercell, and band edges in the primitive cell, in our DFT code (144 atoms): 16 s on one H200.", "HISS in our DFT code: both charges' relaxations, the points of both curves, and the searches for lower electronic states (144 atoms): 332 s on one H200.", "HISS relaxation of the perfect supercell, and band edges in the primitive cell, in our DFT code (144 atoms): 24 s on one H200.", "r²SCAN in our DFT code: both charges' relaxations, the points of both curves, and the searches for lower electronic states (144 atoms): 573 s on 32 vCPUs (AMD EPYC).", "r²SCAN relaxation of the perfect supercell, and band edges in the primitive cell, in our DFT code (144 atoms): 10 s on 32 vCPUs (AMD EPYC)."]}